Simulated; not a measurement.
{"material": "amorphous Sn₆₂Zn₂₄Hf₁₄ oxide", "nominal_atomic_percent": {"Hf": 5.07, "O": 63.77, "Sn": 22.46, "Zn": 8.7}, "how_its_cells_were_made": "The learned potential PET-MAD-S 1.6 cooled 6 melts of about 100 atoms (starting temperature 3100 to 3600 K) at 68 to 80 K/ps, with its pressure corrected to DFT's, to 45% of their starting temperature, and then to 300 K in a few ps. VASP, in r²SCAN+rVV10 without spin, then relaxed each glass's atoms and volume at 0 K. Springs kept the hot anions from pairing. So fast a quench leaves more disorder than a real glass has, and the composition may really crystallise or unmix.", "cells": 6, "density": {"method": "The volume that VASP's r²SCAN+rVV10 gave after the learned potential's quench.", "known_error": "It was 4% from the measured density (root mean square) in 45 oxide glasses and dense films.", "g_per_cm3": 6.86}, "thermal_conductivity": {"method": "Calculated by the harmonic theory of Allen and Feldman, in r²SCAN+rVV10 without spin, by our plane-wave PAW DFT code. That relaxed each cell's atoms again at its volume, to 0.003 eV/Å, and found its force constants by perturbation theory, at 500 eV and Γ. They were interpolated to 4×4×4 wavevectors, with the long-ranged forces of the Born charges. A mode's diffusivity sums its couplings to the others by the heat flux, and we gave that sum's delta function a Gaussian's standard deviation of 1 to 1.1 meV, which is four spacings of the lower half of the modes. The modes have Bose–Einstein statistics, and the structure is frozen at every temperature. Anharmonicity, the long free paths of sound waves, any electrons' heat and a film's interfaces are left out.", "known_error": "It usually reads low, and it failed its check on films. For about 55 bulk oxide glasses at room temperature, it gave a median 0.8 of the measured value, and 0.65 to 1.1 for eight in ten. About a quarter of those were measured as diffusivities, which we multiplied by our own heat capacities. For 19 oxide and nitride films the median was 0.8 too, but that range was 0.5 to 1.6, and it predicted the changes between one laboratory's films no better than assuming none. In–Zn and In–Ga–Zn oxides read 0.45 to 0.75, and no oxide of Hf or Zr could be checked. Other temperatures are nearly unchecked, and the cold values can be much lower still, as Si₃N₄'s was at 100 K.", "numerical_tests": "In tests on three to fourteen oxide cells each, other k-points, a higher cutoff or HSE06 moved the value at 300 K by under 2%. Twice the atoms moved Al₂O₃'s by 2%, and SiO₂'s by −1 ± 8%. VASP's force constants, with our own sum, agreed within 3% in two cells.", "cautions": ["Some of these results are doubtful; see the notes after them."], "at_300_k_w_per_m_k": 0.808, "its_standard_error_over_the_cells": 0.02, "by_cell_at_300_k_w_per_m_k": {"1": 0.835, "2": 0.828, "3": 0.826, "4": 0.8, "5": 0.822, "6": 0.736}, "thermal_diffusivity_at_300_k_mm2_per_s": 0.319, "by_temperature_w_per_m_k": {"100 K": 0.433, "150 K": 0.579, "200 K": 0.683, "250 K": 0.756, "300 K": 0.808, "400 K": 0.871, "500 K": 0.906, "600 K": 0.927}, "notes_on_the_results": {"cautions": ["In cell 4, some interpolated modes away from Γ are imaginary, and are left out."]}}, "minimum_thermal_conductivity": {"method": "Cahill and Pohl's formula, for comparison, with the speeds of sound from Voigt's averages of VASP's r²SCAN+rVV10 elastic constants. For those a learned potential proposed how the ions follow a strain.", "known_error": "For about 75 oxides and nitrides, the value at 300 K was a median 1.0 times the measured one, and 0.7 to 1.6 for eight in ten. Such cells' Young's moduli average about a fifth under the measured ones, so the speeds are probably a tenth low.", "longitudinal_and_transverse_speeds_km_per_s": [5.09, 2.61], "at_300_k_w_per_m_k": 0.95, "at_high_temperature_w_per_m_k": 1.1}, "thermodynamics": {"method": "Our harmonic sums over the same r²SCAN+rVV10 modes of our DFT code, at constant volume.", "known_error": "They weren't checked against measurements. They leave out anharmonicity, expansion, the glass transition and the configurational entropy.", "heat_capacity_j_per_g_k": {"100 K": 0.159, "150 K": 0.234, "200 K": 0.293, "250 K": 0.337, "300 K": 0.369, "400 K": 0.41, "500 K": 0.433, "600 K": 0.447}, "vibrational_entropy_at_300_k_j_per_k_and_mole_of_atoms": 20.5, "zero_point_energy_mev_per_atom": 66.4}, "vibrations": {"method": "Our sums over the same harmonic r²SCAN+rVV10 modes and Allen–Feldman diffusivities of our DFT code, with the cells pooled. A participation ratio is 1 where all atoms share a mode's energy equally.", "known_error": "They weren't checked against measurements. In four cells of various glasses, VASP's wavenumbers agreed within about 5 cm⁻¹ (root mean square). So small a cell describes the lowest band poorly, and overstates a localised mode's participation ratio.", "columns": ["per cent of the modes", "their mean diffusivity in mm²/s", "per cent of the conductivity at 300 K", "their mean participation ratio at Γ", "per cent of the infrared intensity at Γ, by the Born charges of every cell"], "by_wavenumber_per_cm": {"0 to 50": [1.5, 0.932, 5.9, 0.17, 0.2], "50 to 100": [8.1, 0.479, 15.8, 0.25, 1.1], "100 to 150": [10.7, 0.4, 17.1, 0.3, 2.0], "150 to 200": [9.6, 0.374, 14.0, 0.37, 4.2], "200 to 250": [9.0, 0.306, 10.2, 0.39, 6.7], "250 to 300": [8.0, 0.239, 6.8, 0.37, 7.1], "300 to 350": [6.4, 0.222, 4.8, 0.33, 9.8], "350 to 400": [5.9, 0.227, 4.2, 0.26, 13.2], "400 to 450": [6.1, 0.246, 4.4, 0.27, 12.4], "450 to 500": [6.4, 0.263, 4.5, 0.27, 11.8], "500 to 550": [6.2, 0.257, 3.9, 0.27, 9.4], "550 to 600": [5.6, 0.251, 3.2, 0.24, 7.4], "600 to 650": [5.0, 0.239, 2.4, 0.23, 5.2], "650 to 700": [4.6, 0.204, 1.7, 0.18, 4.1], "700 to 750": [3.6, 0.127, 0.7, 0.13, 2.5], "750 to 800": [2.4, 0.069, 0.2, 0.07, 1.8], "800 to 850": [1.0, 0.024, 0.0, 0.03, 0.9], "900 to 950": [0.1, 0.008, 0.0, 0.01, 0.1]}}, "dielectric_response": {"method": "Perturbation theory in r²SCAN+rVV10 by our DFT code, on a shifted 2×2×2 mesh, with the ions' part from the harmonic modes at Γ. One soft mode can dominate that part in a cell, so these are medians over every cell.", "known_error": "These weren't themselves checked against measurements. In 356 oxide cells both constants were a median 2% above those of a method in VASP, whose static constant erred by about 25% against measured oxides. That one was 1.6 to 1.8 times too high for five of nine films with much La or Zr, and only 0.4 to 0.6 of the four highest measured constants, those of Nb₂O₅, SrTa₂O₆, LaLuO₃ and a bismuth borate.", "electronic_dielectric_constant": 4.27, "static_dielectric_constant": 16.4, "mean_born_charges_e": {"Hf": 4.9, "O": -2.14, "Sn": 4.1, "Zn": 2.25}}, "run_times": ["r²SCAN+rVV10 relaxation, perturbation theory with a field and Allen–Feldman sums in our DFT code, 6 runs (97 to 102 atoms): 559 to 1,169 s each on 16 vCPUs (AMD EPYC)."]}